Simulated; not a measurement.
{"formula": "BiScO3", "space_group": "Pnma", "property": "effective masses", "method": {"name": "r²SCAN without spin–orbit coupling or phonons, as the bare bands' conductivity masses, averaged over each edge's carriers at 300 K", "program": "The DFT code and BoltzTraP2 26.3.1", "known_error": "Without spin–orbit coupling, masses in compounds of Tl, Pb, Bi, Po or At can be far off, and in our tests on two lead chalcogenides were about four times the measured ones or more."}, "notes": ["A carrier's mass is the harmonic mean over directions.", "The distance to the next band is the least at one k-point, among the states within 0.1 eV of the edge.", "Spin–orbit coupling on its heavy atoms can change the masses markedly.", "Coordinates of k are in the reciprocal axes of the conventional cell.", "The remaining notes are on the crystal's structure and ground state.", "A crystal with this formula and space group has been made, but this one began from another, predicted structure, and needn't have the same arrangement of atoms.", "A real form can lie above another if it is made at high pressure or temperature. DFT can also misrank two forms, as r²SCAN puts rutile above anatase, and hcp Co above bcc.", "With spin–orbit coupling a gap in r²SCAN is usually too narrow, so it needn't be nearer the real one than the gap without."], "values": {"electron_mass_mₑ": 0.66, "electron_masses_by_direction_mₑ": {"along a": 0.48, "along b": 0.63, "along c": 1.1}, "electron_density_of_states_mass_mₑ": 0.67, "effective_density_of_conduction_states_at_300_K_per_cm3": 1.4e+19, "conduction_bottom_at": "Γ", "distance_to_the_next_conduction_band_eV": 0.82, "hole_mass_mₑ": 1.9, "hole_masses_by_direction_mₑ": {"along b": 1.0, "along a": 3.1, "along c": 4.0}, "hole_density_of_states_mass_mₑ": 5.9, "effective_density_of_valence_states_at_300_K_per_cm3": 3.6e+20, "valence_top_at": "near k = (0.34, 0, 0.14)", "distance_to_the_next_valence_band_eV": 0.0}, "structure": {"cell": {"a": 5.866, "b": 8.035, "c": 5.549}, "sites": [["Bi", "4c", 0.0402, 0.25, 0.4898], ["Sc", "4a", 0, 0, 0], ["O", "4c", 0.4644, 0.25, 0.6166], ["O", "8d", 0.1907, 0.555, 0.6822]], "relaxed_in": "r²SCAN", "starting_structure": "a calculated one from the Alexandria database"}, "ground_state": {"method": "r²SCAN", "program": "dft", "energy_above_hull_meV_per_atom": 36, "magnetic_order": "none"}, "notes_on_the_results": {"notes": ["The valence band comes within 0.02 eV of its top at Γ too.", "The remaining notes are on the crystal's structure and ground state.", "Another structure of this formula, one from the Materials Project in space group C2/c, lies 11 meV per atom below the crystal.", "Without spin–orbit coupling, a wide gap in r²SCAN of an oxide of Bi is typically within about 10% of the measured edge of absorption."]}, "run_times": {"this_property": ["r²SCAN single point with band energies, 6 runs (20 atoms, 36 k-points): from 7 s (bands at 45 k-points) to 26 s (bands at 320 k-points) on 16 vCPUs (AMD EPYC), summing to 96 s.", "r²SCAN single point with band energies (20 atoms, 36 k-points, bands at 1 k-point): 12 s on 4 vCPUs (AMD EPYC).", "BoltzTraP2, band interpolation and Boltzmann transport (20 atoms, 8 bands, 615 irreducible k-points): 30 s on 4 vCPUs (AMD EPYC).", "Together these used 28 vCPU-minutes."]}}